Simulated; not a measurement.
{"title": "A matched pair for the selective deposition of Al₂O₃: AlMe₃, with no inhibitor, on Cu(111) and on SiOCH", "precursor": "AlMe₃ [trimethylaluminium]", "series": ["Selective deposition: each precursor, with no inhibitor, on two surfaces. The first is bare Cu(111), and the second is methylated amorphous SiO₂ (a model of SiOCH), with 2.8 Si–CH₃ and 1.4 OH per nm²", "Selective deposition: AlMe₃ [trimethylaluminium], with no inhibitor, on two surfaces. The first is bare Cu(111), and the second is each member in turn"], "method": "Plane-wave PAW DFT, on periodic slabs. Learned potentials quenched any glass and proposed the poses and paths, and r²SCAN+rVV10 refined the lowest, so it gives the structures, bond lengths and charges. The other functionals' energies are single points on those structures, with hybrids only where the slab has a gap. A lower pose or path may exist, and only a few sorts of first reaction were searched.", "known_errors": "Such calculations failed our test of whether they predict a measured selectivity. A kinetic rule, which we fixed beforehand, turned their energies into a call of growth on one surface, on the other, or with no selectivity. It was right for 22 of 50 published cases (44%), where always saying “no selectivity” is right for 25. Of the 25 selective cases it got 6 and had 3 backwards, and it called 9 of the other 25 selective. Where all the functionals agreed it was right for 19 of 38. On 24 further cases it got 11, as does that same guess. This tests the slabs, the energies and that rule together, and says nothing of any one energy's accuracy. The simpler comparisons of rates that are given here weren't tested themselves, and neither they nor the methods' agreement should be read as a forecast of whether or where a film grows. Each surface is one small, ideal patch, which is taken to stay as it is. A rate is that of the most reactive site that was found, however scarce, so a face with few such sites can seem as reactive as one with many. Steps, grain boundaries, dirt, later reactions, the precursor's decomposition in the gas and the growth of nuclei are left out, so a ratio of first steps' rates isn't a film's selectivity. This method's transition states missed our check against measurements: r²SCAN+rVV10 put 18 of 19, mostly of small molecules on silicon and metals, lower against the gas than experiments do, and was off by 0.38 eV on average (76% of their mean size, or 3.7 decades in a rate at 250 °C), and rev-vdW-DF2 by 0.30 eV (59%). A second check judged r²SCAN+rVV10's mean errors by pass marks that we fixed beforehand. Its measurements are mostly of small molecules, and its desorptions mostly of weakly bound ones, near 200 K. The 55 free-energy barriers to desorption from metals were 22% off, mostly too high, which passes, but is no better than guessing one value for all (rev-vdW-DF2 was 30% off, mostly too low, and misses). Without Au and Ag r²SCAN+rVV10's error is 32%, which would miss. The 31 on bare oxides and graphite were 18% off, which passes (rev-vdW-DF2 was 29% off, and misses). The 20 prefactors of desorption were 1.5 decades off, mostly too high, which only just passes, but is no better than guessing one value for all. The 16 free-energy barriers to a first reaction on metals were 26% off, mostly too low, which misses (rev-vdW-DF2 was 26% off, mostly too low, and misses). The 14 free-energy barriers to a layer's decomposition on metals were 51% off, mostly too high, which misses, and is no better than guessing one value for all (rev-vdW-DF2 was 50% off, and misses). The worst was four times too high, in a perfect layer that left its fragments no free site, and 3 more layers gave no value. The 10 chances that a precursor reacts at a collision were 4.2 decades off, too high in 8, which misses, and is no better than guessing one value for all (rev-vdW-DF2 was 4.0 decades off, too high in 8, and misses). About half of those references are our estimates from the dose that saturates a face, whereas the calculation is for its best site. The 12 chances that H₂ or CH₄ reacts at a collision with a metal were 1.6 decades off, too high in 12, which passes (rev-vdW-DF2 was 1.0 decades off, too high in 10, and passes). The 43 full layers' densities were 27% off, which misses. On metals the outcome was right for 42 of 43 molecules that react on heating, and 18 of 27 that leave whole, which misses. Another 5 of its slowest cases hadn't ended. No rate was checked for a precursor of Mo, Ru or Hf, on a native oxide, or for any precursor on a layer. The SiOCH slab may not be in its lowest form. ", "definitions": "Energies are electronic ones, in eV, with no zero-point term. A binding energy, a top and a reaction energy count from the surface and the molecule apart, and are negative where they lie lower. A reaction's top is its highest saddle, or what stands in for one, and its products may lie higher still. Its barrier is that top above the whole molecule's bound state, as it's given. No barrier was searched between that state and the gas or a path's start, so the desorption barrier is taken as the binding's size. A reaction's values are those of the site where its path was followed, and its product may lie lower at another. A table of the fastest reaction's rates takes each method's own fastest at each temperature. A star marks what is bound to the surface, and ·H a molecule or ligand that has taken up a hydrogen.", "rates": {"about": "Rates are by transition-state theory, from each named method's energies on r²SCAN+rVV10's structures, with a value for each temperature. The spread is the range of the methods' logarithms. rev-vdW-DF2 and optB88-vdW are close kin, so their agreement shows little. Gases are ideal, with their translation, rigid rotation, symmetry number and spin. Calculated vibrations are r²SCAN+rVV10's harmonic ones, of the whole molecule and of the surface's light atoms that it engages. A small imaginary one counts as real, and any under 50 cm⁻¹ is raised to that. Every site is taken to cover 0.2 nm², to match the calculated one, to ignore its neighbours and to trap each molecule that strikes it while it's empty. Desorption follows from that by detailed balance. “At once” marks a constant over kT/h, about 10¹³ s⁻¹, where this theory fails and no spread is given. A reaction's rate is how fast an unreacted site is converted for good, if that were its only reaction. A product can fall back until its by-product leaves, or until a further step uses it up, which is assumed to take a second. Only the time that a site spends unreacted is counted, so a rate can exceed that step's. An H atom that splits off an arriving molecule on a metal is assumed not to return. The rate includes the wait for a molecule, so it can't exceed the collisions, and methods that all reach that limit may still differ on the barrier. Tunnelling, other conformers and a weakly bound molecule's free gliding are left out, so the spread isn't the whole error. These are single steps on an ideal face, and not rates of growth.", "celsius": [150, 250, 350], "pressures_Pa": {"precursor": 10}}, "surfaces": {"Cu(111)": {"is": "bare Cu(111)", "work_function_eV": {"r²SCAN+rVV10": 4.93}}, "SiOCH": {"is": "methylated amorphous SiO₂ (a model of SiOCH), with 2.8 Si–CH₃ and 1.4 OH per nm²", "note": "This is one patch of 1.5 nm² of one glass, whose sites differ from each other and from other patches'. It has strained small rings, and hollows about 5 Å deep. Its methyls are all on top, where a real low-k film also has them inside, and often pores.", "slab's_band_edges_from_the_vacuum_eV": {"r²SCAN+rVV10": {"highest_filled": -7.73, "lowest_empty": -1.43}, "HSE06-D3(BJ)": {"highest_filled": -8.57, "lowest_empty": -1.24}}}}, "precursor_on_the_clean_surfaces": {"Cu(111)": {"cell": "0.88 nm², 64 atoms before the gas, 4×4 k-points and 510 eV", "whole_molecule": {"held_by": "3 bonds between its Al and the face's Cu and 1 bond between its C and the face's Cu", "shortest_distances_Å": {"its Al to the face's Cu": 2.52, "its C to the face's Cu": 2.2}, "its_most_stretched_bond": "Al–C, by 9%", "binding_energy_eV": {"r²SCAN+rVV10": -1.1, "rev-vdW-DF2": -0.74, "optB88-vdW": -0.77, "spread": "0.36 eV (33%)"}, "vibrations": "calculated", "desorption": {"log10_prefactor_per_second_at_250_C": 17.0, "log10_rate_constant_per_second": {"r²SCAN+rVV10": [4.9, 7.2, 8.8], "rev-vdW-DF2": [9.2, 10.7, 11.7], "optB88-vdW": [8.8, 10.4, 11.5], "spread": [4.3, 3.5, 2.9]}}}, "fastest_reaction_by_r²SCAN+rVV10_at_250_C": {"equation": "AlMe₃ → C₃H₈Al* + H*, by C–H scission", "doubts": ["Some of these results are doubtful; see the notes after them."], "sort": "scission of one of its C–H bonds", "lengths_at_its_top_Å": {"C–H, parting": 1.67}, "bader_charge_of_the_gas's_atoms_at_its_end_e": -0.49, "barrier_eV": {"r²SCAN+rVV10": 1.01, "rev-vdW-DF2": 1.07, "optB88-vdW": 1.19, "spread": "0.18 eV (18%)"}, "top_eV": {"r²SCAN+rVV10": -0.09, "rev-vdW-DF2": 0.33, "optB88-vdW": 0.42, "spread": "0.51 eV"}, "reaction_energy_eV": {"r²SCAN+rVV10": -0.92, "rev-vdW-DF2": -0.43, "optB88-vdW": -0.37, "spread": "0.55 eV (60%)"}, "vibrations": "calculated", "log10_prefactor_per_second_at_250_C": 12.5, "notes_on_the_results": {"doubts": ["By r²SCAN+rVV10 at 250 °C its H could return within a second, so its rate holds only if that H is carried off."]}}, "log10_rate_of_the_fastest_reaction_per_site_per_second": {"r²SCAN+rVV10": [1.7, 1.4, 1.2], "rev-vdW-DF2": [-3.1, -2.6, -2.2], "optB88-vdW": [-4.2, -3.5, -3.0], "spread": [5.9, 4.9, 4.2]}, "other_reactions": [{"equation": "AlMe₃ → AlMe₂* + Me*", "doubts": ["Some of these results are doubtful; see the notes after them."], "r²SCAN+rVV10": {"top_eV": -0.92, "reaction_energy_eV": -1.12}, "notes_on_the_results": {"doubts": ["At 250 °C its product mostly falls back.", "Another proposed path, which might be lower, came to nothing in DFT."]}}]}, "SiOCH": {"cell": "1.45 nm², 109 atoms before the gas, 1×1 k-points and 540 eV", "whole_molecule": {"held_by": "1 bond between its Al and the face's O", "shortest_distances_Å": {"its Al to the face's O": 2.04}, "bader_charge_of_the_bound_molecule_e": 0.05, "binding_energy_eV": {"r²SCAN+rVV10": -1.02, "rev-vdW-DF2": -0.86, "optB88-vdW": -1.03, "HSE06-D3(BJ)": -1.03, "ωB97M-V": -1.01, "spread": "0.17 eV (17%)"}, "vibrations": "calculated", "desorption": {"log10_prefactor_per_second_at_250_C": 17.9, "log10_rate_constant_per_second": {"r²SCAN+rVV10": [7.1, 9.2, 10.6], "rev-vdW-DF2": [9.0, 10.7, 11.8], "optB88-vdW": [7.0, 9.1, 10.5], "HSE06-D3(BJ)": [6.9, 9.1, 10.5], "ωB97M-V": [7.3, 9.3, 10.7], "spread": [2.1, 1.6, 1.3]}}}, "fastest_reaction_by_r²SCAN+rVV10_at_250_C": {"equation": "O–H* + AlMe₃ → O–AlMe₂* + CH₄", "sort": "exchange of its Me with the face's O–H", "lengths_at_its_top_Å": {"O–H, parting": 1.12, "Al–C, parting": 2.1, "H–C, forming": 1.57, "Al–O, forming": 1.92}, "barrier_eV": {"r²SCAN+rVV10": 0.4, "rev-vdW-DF2": 0.35, "optB88-vdW": 0.37, "HSE06-D3(BJ)": 0.39, "ωB97M-V": 0.53, "spread": "0.18 eV (45%)"}, "top_eV": {"r²SCAN+rVV10": -0.62, "rev-vdW-DF2": -0.51, "optB88-vdW": -0.66, "HSE06-D3(BJ)": -0.64, "ωB97M-V": -0.48, "spread": "0.18 eV (29%)"}, "reaction_energy_with_the_by_product_in_the_gas_eV": {"r²SCAN+rVV10": -2.12, "rev-vdW-DF2": -2.06, "optB88-vdW": -2.23, "HSE06-D3(BJ)": -2.14, "ωB97M-V": -2.12, "spread": "0.17 eV (8%)"}, "desorption_barrier_of_the_by_product_eV": {"r²SCAN+rVV10": 0.18, "rev-vdW-DF2": 0.13, "optB88-vdW": 0.18, "HSE06-D3(BJ)": 0.17, "ωB97M-V": 0.18, "spread": "0.05 eV (28%)"}, "vibrations": "calculated", "log10_prefactor_per_second_at_250_C": 12.7}, "log10_rate_of_the_fastest_reaction_per_site_per_second": {"r²SCAN+rVV10": [4.5, 4.3, 3.9], "rev-vdW-DF2": [4.4, 3.8, 3.2], "optB88-vdW": [4.5, 4.4, 4.1], "HSE06-D3(BJ)": [4.5, 4.4, 4.0], "ωB97M-V": [4.3, 3.6, 2.9], "spread": [0.2, 0.8, 1.2]}}}, "comparison": {"about": "These are calculated steps on ideal slabs, and no forecast of whether or where a film grows, even where the methods agree. A rule that we built on such steps called 22 of 50 published cases of selective deposition rightly (44%), where always saying “no selectivity” gets 25. What follows comes from the same states as the rates above. The precursor's uptake is how often an empty site gains it for at least a second. Where the bound molecule stays that long, every collision is assumed to count, less any that a calculated saddle before that state turns back. Otherwise it's the collisions times the chance of its likeliest reaction that leaves its central atom there. It has a range where a product can fall back or carry that atom off, or where the whole molecule, if it ignored its neighbours, would fill most sites but leaves within a second, as the further step that uses that state up takes a second or no time. Where r²SCAN+rVV10 has a by-product leave within that second, its calculated exit is the further step, and gives no range.", "log10_of_the_precursor's_uptake_on_Cu(111)_over_that_on_SiOCH": {"r²SCAN+rVV10": ["-2.6 to 0.0", "-2.9 to 0.1", "-2.7 to 0.5"], "rev-vdW-DF2": ["-7.5 to 0.1", "-6.5 to 0.4", "-5.4 to 0.7"], "optB88-vdW": ["-8.7 to 0.0", "-7.9 to -0.1", "-7.1 to -0.3"], "spread": [6.1, 5.0, 4.4]}, "at_250_C": "By r²SCAN+rVV10, on Cu(111) the precursor is taken up by reacting (AlMe₃ → C₃H₈Al* + H*, by C–H scission), at about 10^1 s⁻¹, or at about 10^4 s⁻¹ if the product of another path (AlMe₃ → AlMe₂* + Me*), which can fall back, is used up at once. On Cu(111) that holds only if the H that it loses doesn't return. On SiOCH the precursor is taken up by reacting (O–H* + AlMe₃ → O–AlMe₂* + CH₄), at about 10^4 s⁻¹. Its calculated uptake is left undecided between the two by all 3 methods. It's over 1 s⁻¹ on both by r²SCAN+rVV10."}, "run_times": {"about": "Measured hours of all the calculations that this pair draws on, most of which other records share. A card is a GPU.", "programs": ["dft", "dft", "PET-MAD-S 1.6.0", "simple-dftd3 1.7"], "r²SCAN+rVV10": {"core_hours": 343.88}, "rev-vdW-DF2": {"core_hours": 26.94}, "optB88-vdW": {"core_hours": 20.14}, "HSE06-D3(BJ)": {"core_hours": 0.11, "card_hours": 0.03}, "ωB97M-V": {"core_hours": 2.1, "card_hours": 0.04}, "searches, and other runs": {"core_hours": 75.86, "card_hours": 0.04}}}